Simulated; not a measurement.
{"formula": "ZnGeP2", "space_group": "I-42d", "property": "quasiparticle band gap", "method": {"name": "G₀W₀ from r²SCAN, without phonons or spin–orbit coupling, but for the values that name the coupling", "program": "dft", "known_error": "In our tests on 44 semiconductors without heavy atoms, none an oxide, G₀W₀ from r²SCAN missed the measured band gap by 0.15 eV on average, and was more often too wide."}, "notes": ["For the gap with spin–orbit coupling, each band edge is moved as the coupling moves it in r²SCAN.", "The DFT code gives the quasiparticle levels, and our own scripts extrapolate them in plane waves and k-points and interpolate them onto a denser mesh of k-points.", "Coordinates of k are in the reciprocal axes of the conventional cell."], "caution": "The crystal's structure or ground state is in some doubt; see the notes after the results.", "values": {"band_gap_eV": 1.99, "gap_type": "indirect", "valence_top_at": "Γ", "conduction_bottom_at": "near k = (0.14, 0, 1)", "least_direct_gap_eV": 2.1, "least_direct_gap_at": "Γ", "numerical_error_eV": 0.06, "quasiparticle_weight_at_valence_top": 0.77, "quasiparticle_weight_at_conduction_bottom": 0.79, "gap_between_the_same_states_in_r²SCAN_eV": 1.43, "gap_between_the_same_states_with_bare_exchange_eV": 6.8, "band_gap_with_spin_orbit_eV": 1.98, "least_direct_gap_with_spin_orbit_eV": 2.09}, "measured": ["The measured band gap is about 2 eV, an indirect or pseudo-direct gap, at room and liquid-nitrogen temperatures, by optical absorption, on a single crystal, taken here to be of the form with space group I-42d (Miller, thesis, 1974).", "A measured gap includes the effects of vibrations and of spin–orbit coupling, which usually narrow it, and an optical one is lower again by the exciton's binding. Where the gap is indirect, a value that isn't said to be direct or indirect may be the lowest direct gap.", "Measured: band gap 2.05 eV (experimental pseudodirect gap quoted from Landolt-Börnstein).", "Measured: band gap 2.2 eV (chalcopyrite, 0 K, direct).", "Measured: band gap 2.2 eV.", "Measured: smallest direct gap 2.37 eV (chalcopyrite, 298 K).", "Measured: smallest direct gap 2.34 eV (chalcopyrite, 298 K, at Gamma).", "Measured: smallest direct gap 2.37 eV (chalcopyrite, 300 K, A transition, pseudodirect material)."], "structure": {"cell": {"a": 5.447, "c": 10.73}, "sites": [["Zn", "4a", 0, 0, 0], ["Ge", "4b", 0, 0, 0.5], ["P", "8d", 0.2542, 0.25, 0.125]], "relaxed_in": "r²SCAN", "starting_structure": "a measured one from the Crystallography Open Database"}, "ground_state": {"method": "r²SCAN", "program": "dft", "energy_above_hull_meV_per_atom": 0, "band_gap_eV": 1.43, "magnetic_order": "none"}, "notes_on_the_results": {"notes": ["On 108 k-points, with the screening and the empty bands cut off at 100 eV, G₀W₀'s gap is an unconverged 1.90 eV. Extrapolating the mesh, from 32 and 108 points, changes that by +0.01 eV. Extrapolating the basis, by runs with harder PAW files and cutoffs of up to 260 eV on a coarser mesh, and by a remainder that is fitted to higher cutoffs in small cells, changes it by +0.08 eV. An edge lies between the mesh's points, where the correction is interpolated. The numerical error is about ±0.06 eV, mostly from the basis.", "Spin–orbit coupling changes r²SCAN's gap by under 0.02 eV.", "The remaining notes are on the crystal's structure and ground state.", "Learned potentials relaxed some other structures of this formula and put them higher, and DFT didn't calculate them, so one may still be lower."]}, "run_times": {"this_property": ["G₀W₀@r²SCAN quasiparticle energies with their ground state, 5 runs (8 atoms): from 15 s (4 k-points, 397 bands, 100 eV screening cutoff) to 5.5 min (32 k-points, 397 bands, 100 eV screening cutoff) on 4 vCPUs (Intel Xeon), summing to 14 min.", "G₀W₀@r²SCAN quasiparticle energies with their ground state (8 atoms, 108 k-points, 397 bands, 100 eV screening cutoff): 6.6 min on 16 vCPUs (Intel Xeon).", "r²SCAN single point with band energies, 2 runs (8 atoms, 75 k-points): 5 s (bands at 22 k-points) and 5 s (bands at 2 k-points) on 4 vCPUs (Intel Xeon).", "r²SCAN+SOC single point with band energies (8 atoms, 75 k-points, with a search for the band edges): 5 s on one H100 GPU.", "Together these used 2.7 vCPU-hours and 5 s of an H100."]}}